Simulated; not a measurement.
{"formula": "Rb2NaUBr6", "space_group": "P2_1/c", "property": "Bader charges", "method": {"name": "r²SCAN+U (U = 1 eV on uranium), with Bader's analysis of the density", "program": "our DFT code", "known_error": "In our tests on over 100 crystals, our DFT code's and VASP's mean charges of an element differed by 0.01 e in the median, and by about 0.3 e at most, in perchlorates, where our DFT code's match a calculation with all the electrons."}, "notes": ["A Bader charge is not an oxidation state: in a salt it's usually smaller, and in an alloy it also counts how the atoms share the space.", "Our own script averages the atoms' charges, and gives any maximum of the density on a bond between two like atoms of a non-metal or metalloid to those atoms.", "The values leave out spin–orbit coupling.", "The remaining notes are on the crystal's structure and ground state.", "The ground state's moments on uranium are the spins alone, without the orbital moments that spin–orbit coupling brings. The real moments on uranium, and their order, may be quite different, or they may vanish.", "In our tests on UO₂, CeO₂ and CeF₃, the gap in r²SCAN+U was about 1 to 3 eV too narrow (against the measured gaps in Chen and Kaltsoyannis, J. Phys. Chem. C 126, 11426, 2022; Lukens et al., Chemical Science, 2023; and Itoh et al., Journal of Luminescence, 2009).", "With spin–orbit coupling a gap in r²SCAN+U is usually too narrow, so it needn't be nearer the real one than the gap without.", "r²SCAN+U can choose the wrong magnetic order, or give one to a crystal that really has none."], "caution": "The crystal's structure or ground state is in some doubt; see the notes after the results.", "structure": {"cell": {"a": 7.832, "b": 8.245, "c": 13.675, "beta": 124.31}, "sites": [["Rb", "4e", 0.2249, 0.0723, 0.7487], ["Na", "2a", 0, 0, 0], ["U", "2d", 0.5, 0, 0.5], ["Br", "4e", 0.1506, 0.1963, 0.4533], ["Br", "4e", 0.261, 0.7031, 0.4536], ["Br", "4e", 0.3425, 0.0209, 0.25]], "relaxed_in": "r²SCAN+U (U = 1 eV on uranium)", "starting_structure": "a calculated one from the Alexandria database"}, "values": {"mean_charges_e": {"Rb": 0.87, "Na": 0.88, "U": 2.02, "Br": -0.77}, "mean_basin_volumes_Å3": {"Rb": 30.1, "Na": 9.8, "U": 22.7, "Br": 44.4}}, "ground_state": {"method": "r²SCAN+U", "program": "our DFT code", "energy_above_hull_meV_per_atom": 15, "magnetic_order": "ferromagnetic", "kind_of_order_is_decided_in_this_method": false}, "notes_on_the_results": {"notes": ["The remaining notes are on the crystal's structure and ground state.", "The magnetic order is undecided, since the lowest states are too close to rank with confidence. The spins lie 7.8 Å or more apart and hardly couple, so they would be paramagnetic at all but the lowest temperatures."]}, "run_times": {"this_property": ["Our DFT code, r²SCAN+U single point with Bader charges (20 atoms, 72 k-points, spin-polarised): 73 s on 16 vCPUs (Intel Xeon)."]}}